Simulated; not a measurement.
{"formula": "La2NiGeO6", "space_group": "C2/m", "property": "magnetic ordering temperature, exchange couplings and magnons", "method": {"name": "r²SCAN+U (U = 2.4 eV on Ni) fit to collinear orders' energies, with a classical Monte Carlo", "program": "The DFT code and UppASD 6.0.2", "known_error": "On oxides and fluorides with a U it was mostly too low, and came within a quarter of the measured ordering temperature for 7 of 9 in our first test but only 1 of 11 in a second, where it gave 0.1 to 2 times the measured one, and it was far too high for a ferromagnetic iodide."}, "notes": ["The couplings are from the energies of collinear orders, with the relaxed crystal held. 18 runs were made, in cells of up to 40 atoms. The k-meshes have 18 to 48 points.", "The magnons are from linear spin-wave theory without anisotropy.", "The Curie–Weiss temperature is much rougher than an ordering temperature, and can have the wrong sign where couplings compete.", "A coupling's neighbours are the number of such pairs that an atom of its first site has, on average.", "With the same couplings, quantum spins S would have mean-field and Curie–Weiss temperatures (S + 1)/S times as large as these classical ones.", "With a U the couplings and magnons may still be too strong. Classical spins order too low, which can hide that in the temperature.", "The remaining notes are on the crystal's structure and ground state.", "In our tests on oxides of divalent Mn or Ni, the gap in r²SCAN with a U was mostly too narrow, by up to 1.8 eV.", "r²SCAN+U can choose the wrong magnetic order, or give one to a crystal that really has none."], "caution": "Some of these results are doubtful; see the notes after them.", "structure": {"cell": {"a": 9.505, "b": 5.469, "c": 5.549, "beta": 125.39}, "sites": [["La", "4i", 0.2498, 0, 0.7443], ["Ni", "2a", 0, 0, 0], ["Ge", "2d", 0, 0.5, 0.5], ["O", "4i", 0.2611, 0, 0.1871], ["O", "8j", 0.0405, 0.2583, 0.3028]], "relaxed_in": "r²SCAN+U (U = 2.4 eV on Ni)", "starting_structure": "a calculated one from the Alexandria database"}, "values": {"neel_temperature_K": 14, "mean_field_temperature_K": 27, "curie_weiss_temperature_K": -54, "model_keeps_the_order": true, "magnon_bandwidth_meV": 11, "fastest_magnon_speed_km_per_s": 6.5, "slowest_magnon_speed_km_per_s": 1.1, "mean_spins_with_what_they_induce_μB": {"Ni": 2.0}, "chief_couplings": [{"pair": "Ni–Ni", "distance_Å": 5.48, "neighbours": 2, "spins": "opposed", "J_meV": -2.1}, {"pair": "Ni–Ni", "distance_Å": 5.48, "neighbours": 4, "spins": "half opposed", "J_meV": -0.93}, {"pair": "Ni–Ni", "distance_Å": 5.51, "neighbours": 4, "spins": "half opposed", "J_meV": -0.96}, {"pair": "Ni–Ni", "distance_Å": 5.55, "neighbours": 2, "spins": "opposed", "J_meV": -1.29}, {"pair": "Ni–Ni", "distance_Å": 7.75, "neighbours": 2, "spins": "parallel", "J_meV": 0.04}, {"pair": "Ni–Ni", "distance_Å": 7.79, "neighbours": 4, "spins": "parallel", "J_meV": 0.06}]}, "ground_state": {"method": "r²SCAN+U", "program": "dft", "energy_above_hull_meV_per_atom": 0, "magnetic_order": "antiferromagnetic"}, "notes_on_the_results": {"notes": ["They are fitted to E = −Σ J e·e over pairs of unit vectors, so a positive J favours parallel spins. There are 6 couplings, out to 7.8 Å, which take in those of longer bonds. The fit misses the energies by 0.01 meV per spin, where those energies span 11 meV per spin.", "All of one atom's couplings add up to: Ni +7.08 meV. In such a sum each counts as positive where it favours this order. In the model, parallel spins lie 11 meV per spin above this order, with the structure held.", "In the model this order is stable against every small turn, so no spiral, canting or other order lies lower.", "Couplings that oppose this order cancel 35% of those that favour it. The Monte Carlo's figure is sensitive to errors in that share."]}, "run_times": {"this_property": ["r²SCAN+U single point, 12 runs (spin-polarised): from 8 s (20 atoms, 36 k-points) to 24 s (40 atoms, 24 k-points) on 16 vCPUs, summing to 2.6 min.", "r²SCAN+U single point, 6 runs (20 atoms, spin-polarised): from 13 s (48 k-points) to 19 s (36 k-points) on 4 vCPUs (AMD EPYC), summing to 99 s.", "UppASD, classical Heisenberg Monte Carlo temperature scan with the model's ground state and spin waves (2 spins and 18 couplings per cell, supercells of some thousands of spins): 31 s on 16 vCPUs (AMD EPYC).", "Together these used 56 vCPU-minutes."]}}